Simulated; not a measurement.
{"material": "amorphous GaLaO₃ on monolayer WSe₂", "family": "amorphous insulators on monolayer channels", "design": {"channel": "WSe2", "host": "Ga", "guest": "La", "share": 0.5, "nitrogen": 0}, "what": "one periodic stack of amorphous GaLaO₃ and monolayer WSe₂, with two interfaces", "formula": "Ga25La25W12H8O79Se24", "method": "A stack is periodic, with one perfect trigonal prismatic sheet of 12 formula units between the two faces of a film of the insulator. The film was melted and quenched alone by the learned potential PET-MAD, with every mass set to 25 u, and four hydrogens on each face, which extra anions balance (two H₂O in an oxide). Restraints kept it within 21 Å, the anions apart, and each hydrogen on an anion near its face. That potential, with D3's dispersion, laid the sheet on the film and set the stack's height. Then r²SCAN+rVV10 relaxed its atoms for up to about eight steps at Γ, and r²SCAN at one other k-point lined up the sheet and the film's middle by the potentials at their atoms. The insulator's edges are medians over 6 cells of the glass alone, which PET-MAD quenched and r²SCAN relaxed. They are from PBE0 with 1/ε∞ of exact exchange, in one snapshot of PET-MAD's zero-point and 300 K vibrations. The sheet is cut from the 2H crystal, as r²SCAN+rVV10 relaxes that. Its edges are the free sheet's in HSE06, each moved as spin–orbit coupling moves r²SCAN's. The code is our DFT code, but for the crystal, the spin–orbit shifts and the glass's ε∞, which are VASP's.", "check_against_measurements": {"summary": "This method failed its check, against 20 barriers for holes by photoemission on MoS₂ and WS₂ of one or more layers. A change of insulator was 1.31 eV off (root mean square), where 0.5 was allowed and predicting no change gives 1.28. The values were 1.0 eV off, and the worst, one each of TiO₂ and ZnO, 2.5 eV. Three changes of channel on silica were 0.95 eV off, against 0.57. Six conduction edges by internal photoemission were from 0.4 eV too low to 1.4 eV too high. These figures are from before hydrogen was tethered to the anions in the melt. The channel's gap, which the barrier for electrons subtracts, is unchecked, as are the density, the permittivity and the bonds.", "properties": {}}, "caveats": ["The barriers rest on the dipoles of the film's faces, which the potential and the assumed amount of hydrogen set, and the standard errors leave that out. The potential feels no long-range field, and nothing keeps a film unpolarised. So a stack's barriers are for the film's middle, between faces whose own can differ by 2 eV. An insulator that is grown on a sheet may meet it quite differently, and its screening of the sheet's gap isn't included.", "A stack has a gap if r²SCAN gives it over 0.3 eV at its one k-point. The others are averaged in, and the mean is unsound if they are the majority.", "By our own rule, a cell is partly crystallised if its cations' strongest Bragg peak is over half a perfect crystal's. Glassy ones have 0.15 to 0.4 of it, and some lie between.", "The hybrid's gaps of these glasses can miss those of real films by about 2 eV either way. Silica's is 9.9 eV against a measured 8.9 (Afanas'ev and Stesmans, 2000).", "The quick quench leaves defects in some films, such as molecules of water, or silicon with under four anions."], "this_stack": {"electron_barrier_ev": 2.004, "hole_barrier_ev": 1.51, "r2scan_gap_at_one_k_point_ev": 2.129}, "mean_of_all_stacks": {"electron_barrier_ev": 1.962, "hole_barrier_ev": 1.552, "percent_with_a_gap": 100.0}, "partly_crystallised": false, "strongest_bragg_peak_of_the_cations": 0.203, "closest_pair_across_without_hydrogen": {"atoms": "Se–O", "angstrom": 2.93}, "hydrogens_on_no_anion": 0, "oxygens_with_two_or_more_hydrogens": 0, "quench_ps": 15.0, "structure_from_learned_potential": {"lattice_angstrom": [[11.424, 0.0, 0.0], [-5.712, 9.894, 0.0], [0.0, 0.0, 25.342]], "sites_fractional": [["W", 0.128, 0.6639, 0.0541], ["Se", 0.7952, 0.33, 0.9883], ["Se", 0.797, 0.3279, 0.1194], ["W", 0.2954, 0.995, 0.0559], ["Se", 0.9609, 0.6624, 0.9893], ["Se", 0.9624, 0.6625, 0.1205], ["W", 0.1273, 0.1614, 0.0553], ["Se", 0.7964, 0.8286, 0.9889], ["Se", 0.7958, 0.8303, 0.1205], ["W", 0.2964, 0.4968, 0.0546], ["Se", 0.9632, 0.1611, 0.9877], ["Se", 0.9618, 0.1626, 0.1204], ["W", 0.4631, 0.8289, 0.0548], ["Se", 0.1298, 0.4968, 0.9884], ["Se", 0.1254, 0.4947, 0.1173], ["W", 0.4633, 0.3307, 0.056], ["Se", 0.1303, 0.9957, 0.9896], ["Se", 0.1284, 0.9957, 0.1213], ["W", 0.6299, 0.6627, 0.0552], ["Se", 0.2938, 0.3282, 0.9909], ["Se", 0.2948, 0.3299, 0.1206], ["W", 0.7969, 0.9966, 0.0542], ["Se", 0.4643, 0.6619, 0.9895], ["Se", 0.4625, 0.6625, 0.1204], ["W", 0.6306, 0.1625, 0.0543], ["Se", 0.2963, 0.8302, 0.9898], ["Se", 0.2956, 0.8271, 0.1207], ["W", 0.7958, 0.4961, 0.0552], ["Se", 0.4618, 0.1628, 0.9905], ["Se", 0.4647, 0.1628, 0.1201], ["W", 0.9625, 0.8292, 0.0551], ["Se", 0.6298, 0.4961, 0.9902], ["Se", 0.6299, 0.497, 0.1214], ["W", 0.9608, 0.3263, 0.0531], ["Se", 0.6293, 0.9957, 0.9885], ["Se", 0.6299, 0.9958, 0.1204], ["O", 0.5996, 0.0943, 0.4968], ["O", 0.3819, 0.2389, 0.6634], ["O", 0.9639, 0.0099, 0.4933], ["Ga", 0.0056, 0.8121, 0.621], ["O", 0.0369, 0.488, 0.5941], ["La", 0.8276, 0.1178, 0.4823], ["O", 0.6264, 0.5658, 0.7191], ["La", 0.8703, 0.356, 0.6656], ["O", 0.4371, 0.3422, 0.8857], ["O", 0.09, 0.7974, 0.2521], ["O", 0.0654, 0.593, 0.4496], ["Ga", 0.0931, 0.361, 0.5815], ["Ga", 0.2003, 0.6659, 0.8585], ["O", 0.8711, 0.6639, 0.786], ["Ga", 0.9894, 0.4935, 0.3869], ["O", 0.5128, 0.0288, 0.3889], ["Ga", 0.0407, 0.7501, 0.8143], ["La", 0.3761, 0.504, 0.8398], ["Ga", 0.5809, 0.504, 0.447], ["La", 0.126, 0.0217, 0.2677], ["La", 0.2235, 0.3211, 0.6928], ["La", 0.551, 0.922, 0.8543], ["O", 0.2504, 0.4882, 0.4288], ["La", 0.9597, 0.2266, 0.8013], ["O", 0.2295, 0.048, 0.3455], ["La", 0.5639, 0.1836, 0.2523], ["O", 0.796, 0.8371, 0.7351], ["O", 0.4443, 0.2818, 0.7781], ["Ga", 0.4331, 0.1726, 0.7207], ["O", 0.4661, 0.4356, 0.2663], ["La", 0.5476, 0.7205, 0.7203], ["O", 0.0591, 0.6852, 0.8778], ["O", 0.0739, 0.4195, 0.7172], ["O", 0.7642, 0.9733, 0.5737], ["La", 0.358, 0.2826, 0.3545], ["O", 0.4911, 0.2448, 0.5579], ["O", 0.0543, 0.9218, 0.8144], ["Ga", 0.0293, 0.0238, 0.4239], ["O", 0.1955, 0.7506, 0.7865], ["O", 0.3745, 0.6076, 0.3123], ["O", 0.8192, 0.7334, 0.634], ["La", 0.2624, 0.677, 0.6148], ["O", 0.4929, 0.3107, 0.4458], ["O", 0.3512, 0.1771, 0.2416], ["O", 0.9282, 0.0208, 0.2871], ["Ga", 0.3791, 0.2285, 0.5027], ["O", 0.7808, 0.3415, 0.4916], ["O", 0.8542, 0.5409, 0.3756], ["La", 0.284, 0.1417, 0.8396], ["O", 0.2676, 0.4436, 0.6122], ["O", 0.6356, 0.5696, 0.8487], ["O", 0.1836, 0.2719, 0.8257], ["O", 0.5416, 0.6012, 0.5951], ["Ga", 0.66, 0.2563, 0.5466], ["O", 0.6212, 0.2337, 0.7176], ["O", 0.3444, 0.5174, 0.7484], ["O", 0.3661, 0.7106, 0.8807], ["O", 0.538, 0.5233, 0.3791], ["O", 0.6312, 0.8665, 0.338], ["Ga", 0.319, 0.4566, 0.2725], ["Ga", 0.203, 0.5674, 0.7521], ["La", 0.6782, 0.534, 0.3033], ["O", 0.2763, 0.0187, 0.7523], ["O", 0.7545, 0.4291, 0.5876], ["O", 0.8398, 0.3527, 0.8192], ["La", 0.2385, 0.6972, 0.2809], ["Ga", 0.5727, 0.9874, 0.327], ["O", 0.7206, 0.1592, 0.311], ["O", 0.9562, 0.7833, 0.5425], ["O", 0.6854, 0.1715, 0.6054], ["O", 0.3907, 0.0049, 0.8714], ["Ga", 0.0927, 0.9685, 0.7426], ["Ga", 0.3311, 0.8805, 0.7391], ["O", 0.0309, 0.8618, 0.4201], ["O", 0.0571, 0.4863, 0.3227], ["O", 0.5067, 0.9564, 0.7693], ["O", 0.8931, 0.0433, 0.393], ["O", 0.7946, 0.0202, 0.8417], ["O", 0.5699, 0.3028, 0.33], ["O", 0.279, 0.5831, 0.5337], ["O", 0.4566, 0.8868, 0.5722], ["O", 0.3047, 0.3344, 0.5198], ["O", 0.5649, 0.7473, 0.8091], ["O", 0.0085, 0.2331, 0.6329], ["O", 0.2377, 0.5118, 0.2234], ["La", 0.3314, 0.0415, 0.606], ["La", 0.9632, 0.2438, 0.3229], ["Ga", 0.3943, 0.5125, 0.5501], ["O", 0.8137, 0.1513, 0.723], ["O", 0.1555, 0.7946, 0.605], ["La", 0.6688, 0.2557, 0.4042], ["O", 0.3117, 0.7179, 0.7072], ["Ga", 0.228, 0.6112, 0.4692], ["La", 0.6061, 0.4565, 0.6384], ["O", 0.642, 0.8755, 0.4752], ["Ga", 0.8099, 0.9149, 0.3384], ["Ga", 0.8747, 0.7008, 0.4045], ["O", 0.1571, 0.5077, 0.8225], ["O", 0.5141, 0.5846, 0.49], ["La", 0.8808, 0.0125, 0.6633], ["Ga", 0.5085, 0.9071, 0.4999], ["O", 0.8062, 0.7537, 0.3485], ["La", 0.9241, 0.5549, 0.5287], ["O", 0.2781, 0.7533, 0.3638], ["La", 0.4622, 0.6913, 0.3917], ["O", 0.093, 0.0037, 0.6047], ["O", 0.064, 0.1074, 0.7269], ["Ga", 0.8307, 0.6903, 0.7104], ["La", 0.7228, 0.7636, 0.5362], ["Ga", 0.6254, 0.9907, 0.6027], ["O", 0.0445, 0.3026, 0.5125], ["O", 0.0257, 0.8242, 0.6979], ["O", 0.8993, 0.3038, 0.4026], ["Ga", 0.6242, 0.0691, 0.7164], ["O", 0.8165, 0.5147, 0.6963], ["O", 0.7635, 0.6205, 0.4637], ["La", 0.7916, 0.8148, 0.8269], ["O", 0.45, 0.9509, 0.2738], ["O", 0.1748, 0.1998, 0.4235], ["O", 0.626, 0.9339, 0.6709], ["O", 0.7359, 0.419, 0.2379], ["O", 0.25, 0.0437, 0.5056], ["O", 0.4194, 0.002, 0.6802], ["O", 0.19, 0.2858, 0.2986], ["Ga", 0.0719, 0.9677, 0.5319], ["La", 0.2747, 0.9164, 0.4074], ["Ga", 0.1845, 0.3319, 0.4681], ["La", 0.6873, 0.4309, 0.7823], ["O", 0.3549, 0.7942, 0.4634], ["H", 0.0318, 0.7461, 0.2232], ["H", 0.8, 0.4521, 0.2094], ["H", 0.386, 0.2761, 0.2409], ["H", 0.1882, 0.4495, 0.1955], ["H", 0.6062, 0.5053, 0.8775], ["H", 0.9065, 0.4295, 0.8392], ["H", 0.4424, 0.335, 0.9232], ["H", 0.3491, 0.9634, 0.9046]]}, "structure_after_r2scan": {"lattice_angstrom": [[11.424, 0.0, 0.0], [-5.712, 9.894, 0.0], [0.0, 0.0, 25.342]], "sites_fractional": [["W", 0.0835, 0.6334, 0.0572], ["Se", 0.7496, 0.2988, 0.9913], ["Se", 0.7505, 0.2965, 0.1234], ["W", 0.2516, 0.9647, 0.0587], ["Se", 0.9164, 0.6318, 0.9916], ["Se", 0.918, 0.6319, 0.1244], ["W", 0.0833, 0.1323, 0.0591], ["Se", 0.7509, 0.7978, 0.992], ["Se", 0.751, 0.7993, 0.1243], ["W", 0.251, 0.4654, 0.0585], ["Se", 0.9184, 0.1309, 0.9914], ["Se", 0.9159, 0.1322, 0.1242], ["W", 0.417, 0.797, 0.0576], ["Se", 0.0847, 0.4658, 0.9915], ["Se", 0.08, 0.4642, 0.1218], ["W", 0.4164, 0.2988, 0.0594], ["Se", 0.0847, 0.9655, 0.9929], ["Se", 0.084, 0.9647, 0.1244], ["W", 0.5845, 0.6323, 0.0587], ["Se", 0.2494, 0.2977, 0.9935], ["Se", 0.2498, 0.2993, 0.1254], ["W", 0.7516, 0.9654, 0.0577], ["Se", 0.4177, 0.63, 0.9921], ["Se", 0.4181, 0.6322, 0.1242], ["W", 0.5835, 0.1316, 0.0573], ["Se", 0.2515, 0.7994, 0.9918], ["Se", 0.2511, 0.7968, 0.1241], ["W", 0.7519, 0.4653, 0.0587], ["Se", 0.416, 0.1338, 0.9929], ["Se", 0.4187, 0.1316, 0.1243], ["W", 0.9169, 0.7975, 0.0584], ["Se", 0.5846, 0.4649, 0.994], ["Se", 0.5854, 0.466, 0.125], ["W", 0.9155, 0.2963, 0.0567], ["Se", 0.5837, 0.9643, 0.9917], ["Se", 0.5839, 0.9647, 0.1234], ["O", 0.6252, 0.1037, 0.4928], ["O", 0.3969, 0.2512, 0.6642], ["O", 0.9847, 0.0166, 0.4855], ["Ga", 0.0176, 0.8204, 0.6189], ["O", 0.0514, 0.5003, 0.5941], ["La", 0.8528, 0.1202, 0.4776], ["O", 0.6424, 0.5737, 0.7204], ["La", 0.8818, 0.3614, 0.6631], ["O", 0.3998, 0.3451, 0.8945], ["O", 0.0978, 0.8001, 0.2539], ["O", 0.0819, 0.6072, 0.4463], ["Ga", 0.109, 0.3753, 0.5802], ["Ga", 0.2216, 0.687, 0.8564], ["O", 0.8885, 0.6746, 0.7863], ["Ga", 0.0008, 0.5047, 0.3843], ["O", 0.5076, 0.0444, 0.3855], ["Ga", 0.0559, 0.7659, 0.8167], ["La", 0.3902, 0.5127, 0.837], ["Ga", 0.5869, 0.5086, 0.4463], ["La", 0.1203, 0.0182, 0.2701], ["La", 0.2317, 0.3241, 0.6898], ["La", 0.5629, 0.9338, 0.8503], ["O", 0.2623, 0.4954, 0.4269], ["La", 0.9675, 0.2282, 0.7954], ["O", 0.1909, 0.0454, 0.3552], ["La", 0.5767, 0.2002, 0.254], ["O", 0.808, 0.8448, 0.7336], ["O", 0.4644, 0.2937, 0.7824], ["Ga", 0.4471, 0.1889, 0.7227], ["O", 0.4735, 0.4375, 0.2617], ["La", 0.5602, 0.7272, 0.7176], ["O", 0.0785, 0.7019, 0.8801], ["O", 0.0775, 0.4127, 0.7198], ["O", 0.7811, 0.9819, 0.5688], ["La", 0.3657, 0.2869, 0.3542], ["O", 0.5029, 0.2475, 0.5555], ["O", 0.0665, 0.9364, 0.8135], ["Ga", 0.0649, 0.0337, 0.414], ["O", 0.2172, 0.7809, 0.7909], ["O", 0.3975, 0.6228, 0.3067], ["O", 0.8315, 0.7401, 0.6335], ["La", 0.28, 0.6936, 0.6129], ["O", 0.5026, 0.3177, 0.4444], ["O", 0.3519, 0.1751, 0.2542], ["O", 0.9255, 0.0246, 0.2816], ["Ga", 0.3882, 0.2336, 0.501], ["O", 0.7877, 0.3582, 0.4891], ["O", 0.8624, 0.5479, 0.3733], ["La", 0.2906, 0.1508, 0.8383], ["O", 0.2826, 0.4582, 0.6128], ["O", 0.6491, 0.5704, 0.8541], ["O", 0.192, 0.279, 0.8184], ["O", 0.5585, 0.609, 0.5936], ["Ga", 0.6732, 0.2622, 0.5444], ["O", 0.6299, 0.24, 0.7164], ["O", 0.3575, 0.5213, 0.7441], ["O", 0.3833, 0.7305, 0.8841], ["O", 0.5434, 0.5276, 0.3779], ["O", 0.6426, 0.8853, 0.3416], ["Ga", 0.3305, 0.4651, 0.2704], ["Ga", 0.2148, 0.5644, 0.7494], ["La", 0.6849, 0.5445, 0.3032], ["O", 0.2897, 0.0327, 0.7489], ["O", 0.7685, 0.4341, 0.587], ["O", 0.857, 0.3609, 0.8186], ["La", 0.2561, 0.7079, 0.2786], ["Ga", 0.5762, 0.9982, 0.3273], ["O", 0.7272, 0.1696, 0.3107], ["O", 0.9653, 0.788, 0.5414], ["O", 0.6953, 0.1755, 0.6038], ["O", 0.4136, 0.0306, 0.8732], ["Ga", 0.1035, 0.9765, 0.7408], ["Ga", 0.3404, 0.8881, 0.737], ["O", 0.0398, 0.8551, 0.4232], ["O", 0.0668, 0.4983, 0.3191], ["O", 0.5181, 0.9592, 0.765], ["O", 0.923, 0.0587, 0.3881], ["O", 0.8009, 0.0219, 0.8404], ["O", 0.5813, 0.3162, 0.33], ["O", 0.2853, 0.585, 0.5326], ["O", 0.473, 0.8904, 0.5667], ["O", 0.3189, 0.3424, 0.5216], ["O", 0.5718, 0.747, 0.8076], ["O", 0.0213, 0.2426, 0.6304], ["O", 0.2392, 0.5109, 0.2207], ["La", 0.3421, 0.054, 0.6058], ["La", 0.974, 0.2537, 0.3218], ["Ga", 0.4076, 0.5214, 0.5504], ["O", 0.8174, 0.1528, 0.7178], ["O", 0.1707, 0.8074, 0.6031], ["La", 0.6808, 0.2663, 0.405], ["O", 0.3108, 0.7189, 0.7072], ["Ga", 0.2399, 0.6167, 0.4678], ["La", 0.6231, 0.4656, 0.6377], ["O", 0.6587, 0.8803, 0.4693], ["Ga", 0.8189, 0.9263, 0.3377], ["Ga", 0.8822, 0.7056, 0.4041], ["O", 0.1807, 0.5293, 0.821], ["O", 0.5215, 0.5927, 0.4882], ["La", 0.8914, 0.0187, 0.6591], ["Ga", 0.529, 0.9164, 0.4953], ["O", 0.8158, 0.7647, 0.3481], ["La", 0.9372, 0.5632, 0.5268], ["O", 0.2953, 0.7628, 0.361], ["La", 0.4751, 0.6978, 0.3907], ["O", 0.1024, 0.0113, 0.6013], ["O", 0.0704, 0.1113, 0.7237], ["Ga", 0.8457, 0.6992, 0.7093], ["La", 0.7344, 0.7685, 0.5327], ["Ga", 0.6398, 0.9959, 0.5977], ["O", 0.0578, 0.312, 0.5118], ["O", 0.0395, 0.8323, 0.6965], ["O", 0.9145, 0.3162, 0.401], ["Ga", 0.627, 0.0708, 0.7093], ["O", 0.8322, 0.5231, 0.6963], ["O", 0.7692, 0.6238, 0.4624], ["La", 0.8002, 0.8196, 0.8242], ["O", 0.462, 0.9637, 0.271], ["O", 0.2012, 0.2152, 0.4266], ["O", 0.635, 0.9336, 0.6655], ["O", 0.7584, 0.4395, 0.2376], ["O", 0.2638, 0.0471, 0.5039], ["O", 0.4316, 0.0014, 0.6766], ["O", 0.1992, 0.2989, 0.2989], ["Ga", 0.083, 0.9714, 0.5277], ["La", 0.2762, 0.9098, 0.4107], ["Ga", 0.2014, 0.3435, 0.4691], ["La", 0.7083, 0.4405, 0.781], ["O", 0.3724, 0.7982, 0.4607], ["H", 0.0131, 0.7264, 0.2415], ["H", 0.8513, 0.4626, 0.2335], ["H", 0.3869, 0.274, 0.2484], ["H", 0.1565, 0.4338, 0.2091], ["H", 0.6662, 0.5491, 0.8891], ["H", 0.9299, 0.4392, 0.8359], ["H", 0.4913, 0.3696, 0.9031], ["H", 0.3552, 0.9662, 0.8994]]}, "definitions": "The barrier for holes is the channel's valence edge less the insulator's, and that for electrons is the insulator's conduction edge less the channel's. By our own rule, the glass's valence edge passes over one filled level for every 20 anions, which in oxides usually puts it 0.2 to 0.7 eV under the highest, and with nitrogen can put it further. Its conduction edge passes over up to as many empty levels that are spread over fewer than ten atoms.", "run_times": ["r²SCAN and HSE06 on the channel in our DFT code, 2 runs (3 to 12 atoms): 24 to 45 s each on 16 vCPUs (AMD EPYC, Intel Xeon).", "melt, quench and vibrations of the glass with PET-MAD, 6 runs (105 atoms): 1,977 to 2,139 s each on 4 vCPUs (AMD EPYC).", "r²SCAN relaxation of the glass in our DFT code, 6 runs (105 atoms): 121 to 1,697 s each on 16 vCPUs (AMD EPYC).", "levels of the glass in our DFT code, once with HSE06 and twice with dielectric-dependent PBE0, 6 runs (105 atoms): 342 to 593 s each on 16 vCPUs (AMD EPYC, Intel Xeon).", "melt and quench of the film with PET-MAD, 16 runs (137 atoms): 2,317 to 4,117 s each on 4 vCPUs (AMD EPYC).", "relaxation of the sheet on the film with PET-MAD and D3, 16 runs (173 atoms): 213 to 679 s each on 4 vCPUs (AMD EPYC, Intel Xeon).", "r²SCAN+rVV10 relaxation of the stack in our DFT code, 16 runs (173 atoms): 102 to 231 s each on 16 vCPUs (AMD EPYC, Intel Xeon)."]}